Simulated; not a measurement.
{"material": "Pnma La₂TiO₅(001) on Pnma GeSe(001)", "family": "junctions of semiconductors and insulators", "design": {"substrate": "GeSe", "film": "La2TiO5", "fit": 1}, "method": "One abrupt interface between two stoichiometric slabs in vacuum, at 0 K, with the film strained to the substrate. Indices are on the axes of each space group's standard setting. Each crystal was relaxed beforehand in r²SCAN+rVV10 in VASP. The learned potential PET-MAD ranked its faces and endings, and with D3 chose the arrangement, and but for magnetic metals and some other magnets set the film's thinning and inner displacements and each slab's far face, which DFT holds as they are. r²SCAN+rVV10 in our DFT code (PAW, 480 eV, dipole correction) relaxed up to 6 Å on each side of the interface, and the same atoms of each slab alone, for up to three pairs of endings. The values are those of the pair with the highest work of separation less the cost of its two cuts, which is the potential's less what the bare slabs gain in DFT. Band edges are those of the unstrained bulk crystals in HSE06, plus any spin–orbit shift from r²SCAN in VASP, lined up by the atoms' potentials in each slab's middle, and followed to the interface along any field there.", "check_against_measurements": {"summary": "The valence offsets were compared with published measurements on 103 pairs, whatever face was measured, and the conduction offsets on 40, many of them derived from measured gaps. They were 0.91 and 0.93 eV off (root mean square). Half of the valence offsets were within 0.38 eV, but 19 missed by over 1 eV, and the worst by 3.9 eV. Sorted afterwards, those with a face that is said to be made neutral by a partly filled plane, or with a warning of a field, did no better than predicting no change, and those with a gap of over 6 eV were about 1.2 eV off. The work and the dipole are unchecked. About a fifth of the library was added after this comparison: most of its magnets, ordered alloys and semimetals, every crystal of over 24 atoms, and those with Pr, Nd or a noble gas.", "properties": {"valence offset": {"bar": "missed, with a mean error in a change of 0.92 eV, against a bar of 0.35 and 1.76 for predicting no change", "least_change_taken_as_resolved": "0.95 eV"}, "conduction offset": {"bar": "missed, with a mean error in a change of 0.70 eV, against a bar of 0.35 and 1.42 for predicting no change", "least_change_taken_as_resolved": "0.95 eV"}}}, "warnings": ["Only those faces of La₂TiO₅ that have small cells were tried, so it may have one of lower energy.", "Nothing tests how far the two crystals would react in time, or whether this interface could be grown. Other faces, endings or oxygen contents can give very different values."], "caution": "Some of these results are doubtful; see the notes after them.", "substrate": {"formula": "GeSe", "space_group": "Pnma", "lattice_lengths_A": [10.904, 3.785, 4.571], "face": "(001)", "cells_in_the_ending": 1, "outer_planes_before_relaxing": "Ge, Se₂ at 1.8 Å, Ge at 2.3 Å", "on_the_relaxed_bare_face": "each element's outermost atom lies at a depth of 0.0 Å for Ge and 1.2 Å for Se", "hse06_gap_eV": 1.33, "r2scan_rvv10_gap_without_spin_orbit_coupling_eV": 1.04, "spin_orbit_coupling_included": true, "bare_ionisation_energy_eV": 4.86, "bare_electron_affinity_eV": 3.53}, "film": {"formula": "La2TiO5", "space_group": "Pnma", "lattice_lengths_A": [10.996, 3.919, 11.378], "face": "(001)", "cells_in_the_ending": 1, "outer_planes_before_relaxing": "La, O at 0.3 Å, TiO₂ at 2.0 Å, O at 2.6 Å", "on_the_relaxed_bare_face": "each element's outermost atom lies at a depth of 0.0 Å for La, 0.0 Å for O and 1.9 Å for Ti", "note": "The lattice lengths are the unstrained crystal's, and the bare levels the strained film's.", "hse06_gap_eV": 5.09, "r2scan_rvv10_gap_without_spin_orbit_coupling_eV": 3.82, "spin_orbit_coupling_included": true, "bare_ionisation_energy_eV": 4.5, "bare_electron_affinity_eV": -0.6}, "fit": "1 cell of La₂TiO₅(001) on 1 of GeSe(001), with [010] along [010], in 41.3 Å² and 104 atoms; the film is strained by −0.8% and −3.4% in the plane and +2.7% along its normal", "values": {"valence_offset_eV": -2.05, "conduction_offset_eV": 1.71, "work_of_separation_J_per_m2": 1.19, "shortest_distance_across_A": 1.78, "interface_dipole_eV": -2.42, "alignment": "straddling (type I), with the lower conduction edge in GeSe and the higher valence edge in GeSe"}, "standard_errors": {}, "definitions": {"valence_offset_eV": "The film's valence edge less the substrate's.", "conduction_offset_eV": "The film's conduction edge less the substrate's.", "work_of_separation_J_per_m2": "The energy to part the interface into two relaxed slabs, with the film still strained.", "shortest_distance_across_A": "The shortest distance between an atom of the substrate and one of the film.", "interface_dipole_eV": "How far joining raises the film's levels against the substrate's, from where a common vacuum level puts them."}, "search": ["the learned potential PET-MAD, with D3's dispersion, relaxed 48 placings of 3 pairs of endings, and has a work of separation of 1.22 J/m² for this one", "GeSe ends, before relaxing and in one cell of its face, in Ge, Se₂ at 1.8 Å, Ge at 2.3 Å", "La₂TiO₅ ends, before relaxing and in one cell of its face, in La, O at 0.3 Å, TiO₂ at 2.0 Å, O at 2.6 Å"], "other_endings": ["in the same DFT with La₂TiO₅ ending in O, La at 0.5 Å, O at 0.8 Å, TiO at 2.6 Å (the cut goes through a plane of TiO₂, and leaves it partly filled, with O), which ranks 0.12 J/m² behind: valence offset −3.14 eV, conduction offset +0.62 eV, dipole −2.52 eV and work of separation 1.03 J/m², with a bare ionisation energy of 5.49 eV for La₂TiO₅ and O–Ge nearest across (its joined cell's furthest atom, of O, moved 1.19 Å; less sure, for a rearranged bare slab)", "in the same DFT with La₂TiO₅ ending in O, La at 0.3 Å, TiO₂ at 1.0 Å, O at 1.5 Å, which ranks 0.16 J/m² behind: valence offset −2.79 eV, conduction offset +0.97 eV, dipole −1.54 eV and work of separation 0.81 J/m², with a bare ionisation energy of 6.11 eV for La₂TiO₅ and O–Ge nearest across (its joined cell's furthest atom, of Se, moved 2.30 Å; less sure, for a rearranged joined cell)"], "bonding": "shortest distance across 1.78 Å (O–Ge, the film's atom first); contacts within 1.17 times their covalent radii and 0.7 Å of both atoms' shortest: O–Ge 2.4 per nm² at 1.78 Å, La–Ge 4.8 per nm² at 3.26 Å, La–Se 7.3 per nm² at 3.30–3.52 Å", "structure": {"cell_A": [[3.785, 0.0, 0.0], [0.0, 10.904, 0.0], [0.0, 0.0, 60.48]], "symbols": "Ge Se Se Ge Ge Se Se Ge Ge Se Se Ge Ge Se Se Ge Ge Se Se Ge Ge Se Se Ge Ge Se Se Ge Ge Se Se Ge Ge Se Se Ge Ge Se Se Ge La O O O Ti O La O O La O Ti O O La O O La O O Ti O La O O La O Ti O O La O O La O O Ti O La O O La O Ti O O La O O La O O Ti O La O O La O Ti O O O La", "substrate_atoms": 40, "positions_from_the_learned_potential_A": [[2.84, 0.51, 6.69], [0.95, 1.53, 8.05], [2.84, 9.2, 7.97], [0.94, 4.1, 8.51], [0.94, 9.58, 9.65], [2.84, 3.81, 10.18], [0.95, 7.09, 10.26], [2.84, 1.29, 10.83], [2.84, 6.82, 11.96], [0.95, 1.61, 12.52], [2.84, 9.29, 12.62], [0.95, 4.11, 13.1], [0.95, 9.56, 14.33], [2.84, 3.84, 14.81], [0.95, 7.06, 14.91], [2.84, 1.34, 15.39], [2.84, 6.8, 16.61], [0.95, 1.61, 17.09], [2.84, 9.29, 17.2], [0.95, 4.11, 17.67], [0.95, 9.56, 18.9], [2.84, 3.84, 19.38], [0.95, 7.06, 19.48], [2.84, 1.34, 19.96], [2.84, 6.8, 21.18], [0.95, 1.61, 21.66], [2.84, 9.29, 21.77], [0.95, 4.11, 22.25], [0.95, 9.56, 23.47], [2.84, 3.84, 23.95], [0.95, 7.02, 23.99], [2.84, 1.43, 24.76], [2.84, 6.58, 25.63], [0.95, 1.86, 26.46], [2.84, 9.17, 26.22], [0.95, 4.44, 27.29], [0.95, 9.42, 27.83], [2.84, 4.06, 28.88], [0.95, 7.32, 28.94], [2.84, 7.97, 30.66], [0.95, 8.06, 53.79], [2.85, 6.82, 53.75], [0.85, 9.36, 52.2], [0.96, 6.48, 52.0], [2.85, 6.03, 51.92], [2.85, 4.3, 51.6], [0.95, 2.8, 50.81], [2.84, 1.52, 50.64], [2.85, 6.92, 50.27], [0.95, 8.47, 50.09], [2.84, 9.7, 49.22], [2.85, 0.56, 49.01], [0.95, 1.1, 48.95], [0.95, 4.04, 48.83], [2.84, 5.5, 48.27], [0.95, 7.01, 47.95], [2.84, 0.96, 47.16], [0.95, 2.52, 46.85], [2.84, 3.92, 46.36], [2.84, 6.82, 46.13], [0.95, 7.36, 46.09], [0.95, 9.05, 45.59], [2.84, 10.52, 45.03], [0.95, 1.03, 44.9], [0.95, 6.48, 44.39], [2.84, 5.07, 44.25], [0.95, 3.59, 43.69], [0.95, 1.91, 43.19], [2.84, 1.36, 43.15], [2.84, 9.37, 42.92], [0.95, 7.97, 42.43], [2.84, 6.41, 42.12], [0.95, 1.61, 41.32], [2.84, 0.06, 41.0], [0.95, 9.56, 40.51], [0.95, 6.66, 40.29], [2.85, 6.12, 40.25], [2.84, 4.44, 39.75], [0.95, 2.96, 39.2], [2.84, 1.56, 39.06], [2.84, 7.01, 38.55], [0.95, 8.42, 38.4], [2.84, 9.89, 37.86], [2.84, 0.67, 37.36], [0.95, 1.21, 37.32], [0.95, 4.11, 37.09], [2.84, 5.51, 36.59], [0.95, 7.07, 36.28], [2.84, 0.96, 35.48], [0.95, 2.55, 35.18], [2.84, 3.97, 34.71], [2.84, 6.89, 34.49], [0.95, 7.42, 34.43], [0.95, 9.17, 34.07], [2.84, 10.46, 33.31], [0.95, 0.95, 33.28], [0.95, 6.46, 32.81], [2.84, 5.17, 32.64], [0.95, 3.62, 32.36], [0.95, 1.99, 31.73], [2.84, 1.5, 31.61], [2.84, 9.75, 30.71], [0.95, 1.69, 29.88], [2.84, 0.79, 29.2]], "relaxed_positions_A": [[2.84, 0.51, 6.69], [0.95, 1.53, 8.05], [2.84, 9.2, 7.97], [0.94, 4.1, 8.51], [0.94, 9.58, 9.65], [2.84, 3.81, 10.18], [0.95, 7.09, 10.26], [2.84, 1.29, 10.83], [2.84, 6.82, 11.96], [0.95, 1.61, 12.52], [2.84, 9.29, 12.62], [0.95, 4.11, 13.1], [0.95, 9.56, 14.33], [2.84, 3.84, 14.81], [0.95, 7.06, 14.91], [2.84, 1.34, 15.39], [2.84, 6.8, 16.61], [0.95, 1.61, 17.09], [2.84, 9.29, 17.2], [0.95, 4.11, 17.67], [0.95, 9.56, 18.9], [2.84, 3.84, 19.38], [0.95, 7.06, 19.48], [2.84, 1.34, 19.96], [2.84, 6.8, 21.18], [0.95, 1.61, 21.66], [2.84, 9.29, 21.77], [0.95, 4.11, 22.25], [0.95, 9.56, 23.47], [2.84, 3.84, 23.95], [0.95, 7.02, 23.96], [2.84, 1.4, 24.76], [2.84, 6.59, 25.63], [0.95, 1.86, 26.43], [2.84, 9.2, 26.17], [0.95, 4.46, 27.28], [0.95, 9.38, 27.8], [2.84, 4.03, 28.86], [0.95, 7.26, 28.85], [2.84, 7.92, 30.62], [0.95, 8.06, 53.78], [2.85, 6.83, 53.74], [0.85, 9.36, 52.2], [0.96, 6.48, 51.99], [2.85, 6.04, 51.91], [2.85, 4.31, 51.59], [0.95, 2.81, 50.81], [2.84, 1.53, 50.63], [2.84, 6.92, 50.26], [0.95, 8.48, 50.08], [2.84, 9.71, 49.21], [2.84, 0.57, 49.0], [0.95, 1.1, 48.95], [0.95, 4.05, 48.82], [2.84, 5.51, 48.26], [0.95, 7.02, 47.94], [2.84, 0.96, 47.16], [0.95, 2.52, 46.85], [2.84, 3.93, 46.35], [2.84, 6.82, 46.12], [0.95, 7.36, 46.08], [0.95, 9.05, 45.59], [2.84, 10.52, 45.03], [0.95, 1.03, 44.89], [0.95, 6.48, 44.38], [2.84, 5.07, 44.24], [0.95, 3.6, 43.68], [0.95, 1.91, 43.18], [2.84, 1.37, 43.14], [2.84, 9.37, 42.92], [0.95, 7.97, 42.43], [2.84, 6.41, 42.12], [0.95, 1.62, 41.31], [2.84, 0.06, 41.0], [0.95, 9.56, 40.51], [0.95, 6.67, 40.28], [2.84, 6.13, 40.24], [2.84, 4.44, 39.74], [0.95, 2.97, 39.19], [2.84, 1.56, 39.05], [2.84, 7.01, 38.54], [0.95, 8.42, 38.4], [2.84, 9.89, 37.85], [2.84, 0.67, 37.35], [0.95, 1.22, 37.31], [0.95, 4.11, 37.08], [2.84, 5.51, 36.59], [0.95, 7.07, 36.27], [2.84, 0.95, 35.46], [0.95, 2.54, 35.17], [2.84, 3.97, 34.7], [2.84, 6.92, 34.48], [0.95, 7.44, 34.42], [0.95, 9.18, 34.02], [2.84, 10.5, 33.32], [0.95, 0.98, 33.25], [0.95, 6.49, 32.8], [2.84, 5.18, 32.65], [0.95, 3.66, 32.27], [0.95, 2.0, 31.69], [2.84, 1.5, 31.56], [2.84, 9.7, 30.67], [0.95, 1.66, 29.83], [2.84, 0.74, 29.18]], "largest_force_eV_per_A": 0.017}, "notes_on_the_results": {"warnings": ["The calculated cell of GeSe differs in shape from its measured one by over 5%, so the fit and the strains may not be the real crystal's."]}, "run_times": ["structure search with the learned potential PET-MAD and D3 (104 atoms): 352 s on 16 vCPUs (AMD EPYC).", "r²SCAN+rVV10 potentials and edges of a bulk crystal in our DFT code, 2 runs (8 to 32 atoms): 7 to 9 s each on 16 vCPUs (AMD EPYC).", "HSE06 band edges of a bulk crystal in our DFT code (8 atoms): 10 s on 16 vCPUs (AMD EPYC).", "HSE06 band edges of a bulk crystal in our DFT code (32 atoms): 17 s on 60 vCPUs (AMD EPYC).", "r²SCAN+rVV10 relaxation of a slab in our DFT code, 7 runs (40 to 104 atoms): 65 to 734 s each on 16 vCPUs (AMD EPYC).", "r²SCAN+rVV10 single point of a slab in our DFT code, 7 runs (40 to 104 atoms): 26 to 388 s each on 16 vCPUs (AMD EPYC, Intel Xeon)."]}